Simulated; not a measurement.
{"property": "capture of carriers at a defect's level", "host": "rock-salt MgO", "formula": "MgO", "space_group": "Fm-3m", "defect": "C on a site of O", "symbol": "C_O", "level": "(+3/+2)", "method": "Every value is calculated by DFT, and not measured, in our plane-wave PAW DFT code. Each is under its method's name: the screened hybrid HSE06; DD-r²SCAN, which is r²SCAN with a share of 1/ε∞ = 0.333 of unscreened exact exchange; the middle-range hybrid HISS; or plain r²SCAN, whose gap is too narrow. The cell has 160 sites, on r²SCAN's lattice, with one mean-value k-point and smooth cutoffs centred on 510 eV (HSE06 and HISS) and 540 eV (DD-r²SCAN and r²SCAN). Each charge's start came from a search of many sites, shapes and spins in r²SCAN and HSE06. HSE06 relaxed those starts. To find two states that a downhill path joins, one charge's structure is then given the other charge and relaxed. Each method relaxed both states at those spins, and followed each along the line through the minima, with closed shells kept unpolarised. Lower electronic states were searched for at both minima's structures, and not at the other points. The points take a looser SCF tolerance than the default, which moved a test's energy by under 0.2 meV. Where the carrier leaves its orbital on the defect, the difference of the two curves is extended as a straight line. Levels have Kumagai and Oba's correction (Phys. Rev. B 89, 195205), and count from that method's own band edges. The ions beyond the cell are added, as a second vibration that a point charge displaces, to the relaxation energies, Huang–Rhys factors, light, barriers and cross-sections. Cross-sections follow Alkauskas, Yan and Van de Walle (Phys. Rev. B 90, 075202), on each method's anharmonic curves. All take HSE06's electron–phonon coupling with the bands within 26 meV of the edge, uncorrected for the cell's charge, and a point charge's Sommerfeld factor at HSE06's harmonic mean mass. That analysis is by our own code. There is no spin–orbit coupling, dispersion term, vibrational entropy or narrowing of the gap by vibrations.", "lab_check": {"result": "This kind missed most of the marks that were set before it was compared with measurements. Only its levels passed. The figures are HSE06's, mostly for Si, Ge and GaN, and no gate oxide or silicon nitride was checked.", "levels": "Passed in HSE06 and DD-r²SCAN, and missed in the other two. 55 of 57 were found, and missed by 0.13 eV on average (10% of the gap), and by up to 0.67. DD-r²SCAN's missed by 0.13, HISS's by 0.18 and r²SCAN's by 0.28. Differences within a host missed by 0.14 eV, which is 90% of their mean size, though those over 0.2 eV had the right sign in 93% of pairs. The only three in oxides (Ga₂O₃ and ZnO) were all about 0.4 eV too shallow (34 to 71% of their depth). HSE06's gaps of GaN and AlN are 8% too narrow, and the other hybrids' 5 to 16% too wide. Oxides' gaps may be further off.", "relaxation_energies": "Missed. 20 were too large by 0.17 eV on average (53% of the measured mean), as an offset and not a factor, and the other hybrids' were larger still. In GaN about 0.07 eV of that comes from how the measured ones are defined. Changes within a host were good to 28%, and those over 0.1 eV had the right sign in 96% of pairs. Ten phonon energies were 37% too low, largely as they leave out the ions beyond the cell.", "light": "Missed. All 16 energies were too low, by 0.45 eV on average (17%; DD-r²SCAN's missed by 12% and HISS's by 11%) and by up to 1.3 in ZnO, though changes over 0.2 eV within a host all had the right sign. Ten widths in GaN were within 11% on average, but their order was unreliable.", "cross_sections": "Missed badly. 30 of 44 got a value. The 16 that release under three times their relaxation energy were off by a median factor of 10, and by up to 10⁵. The other 14 were off by a median factor of about 6,000, and by up to 10¹⁰ or more, nearly all too low, as were all 7 at attractive centres.", "barriers": "Missed. The cross-sections' own had a value for only 11, which missed by 0.02 eV on average, or as much as their size. Of the 16 classical barriers on the curves, 8 were under 0.1 eV, and the rest were 0.12 to 2.3 eV. So a high barrier or a small cross-section here doesn't show that the real capture is slow."}, "known_error": "A random sample, of 69 levels of 25 defects, was repeated in HSE06 in a cell about twice as large, at one k-point. In gaps over 2 eV the levels moved by 0.3% of the gap on average, the relaxation energies by 1.5% of their mean and the barriers by 5% of theirs. In narrower gaps those were 1.3%, 7% and 27%, the last mostly in a few cases. Cross-sections typically moved under twofold, but at worst by over 10⁵ (in Ge). By the later, fuller set of those repeats, about one in nine distances between the minima, and one in seven Huang–Rhys factors, moved by 10% or more. Searching 26 crossings in all coordinates changed their barriers by about 20% of their mean, and lowered 5 by over 0.1 eV. In a small cell, VASP's HSE06 repeated 172 sums of the two relaxation energies to 0.3% of their mean in the wider gaps, and to 0.5% in the narrower. In one more it ended in another electronic state, and was 55% higher. A barrier that rests on an extended curve is rough. Searching 47 defects again, with three times the random moves, found a state that was over 0.1 eV lower at 5 of their 154 stable charges (3%), all in oxides.", "definitions": "Q is the mass-weighted distance along the straight line from the higher charge's minimum (x = 0) to the lower's (x = 1). A charge's relaxation energy is its energy at the other's structure above its own minimum. Its phonon energy is from the cell's curvature along Q about that minimum, and its Huang–Rhys factor counts the phonons in its relaxation. A barrier on the curves is the least classical energy at which the two states meet, with the carrier at its band's edge. Tunnelling or a crossing off the line can make a real activation energy far lower, and a repulsive centre's field adds to it. Marcus's is (released − λ)²/4λ, for the mean relaxation energy λ, where the two are within twofold. A capture is inverted if it releases more than the final charge's relaxation energy. Light's energies are vertical ones, between the level and that band's edge. They're given where they lie in the gap and both charges keep the carrier on the defect, and don't show that it glows. A width is at half height, for a Gaussian. It takes one vibration along the line for all those in the cell, and so is narrower than they would give wherever soft and stiff ones both take part. A cross-section is for direct capture by many phonons alone, into one final structure, and is the coefficient over √(3kT/m), with the density-of-states mass. It leaves out capture through excited or hydrogen-like states, other vibrations, Auger capture and light, so a real one can be far larger. The carrier is taken to be in its band, though many oxides trap holes by themselves. A host's atom between the sites, with an empty site beside it, has sometimes just swung aside by about 1 Å, with its bonds whole. A small v is a vacancy.", "notes_with_values_in_HSE06_unless_they_name_another_method": ["Some of these results are doubtful; see the notes after them."], "band_gap_eV": {"HSE06": 6.54, "DD-r²SCAN": 8.62, "HISS": 7.81, "r²SCAN": 5.69}, "level_above_valence_band_eV": {"HSE06": 4.01, "DD-r²SCAN": 5.11, "HISS": 4.73, "r²SCAN": 3.18}, "distance_between_the_minima_u½Å": {"HSE06": 2.8, "DD-r²SCAN": 3.04, "HISS": 3.04, "r²SCAN": 2.58}, "longest_move_of_an_atom_Å": {"HSE06": 0.38, "DD-r²SCAN": 0.43, "HISS": 0.44, "r²SCAN": 0.33}, "part_of_each_relaxation_energy_from_ions_beyond_the_cell_eV": 0.42, "states": [{"charge": 3, "net_spin_μB": 1, "structure_in_HSE06": "One C lies between the sites, with 2 O at 1.43 Å and 4 Mg at 1.97 to 2.40 Å. A 6-fold site of O is empty, 1.52 Å from the C.", "relaxation_energy_eV": {"HSE06": 1.53, "DD-r²SCAN": 1.67, "HISS": 1.69, "r²SCAN": 1.47}, "phonon_energy_meV": {"HSE06": 35, "DD-r²SCAN": 34, "HISS": 34, "r²SCAN": 36}, "Huang_Rhys_factor": {"HSE06": 37.0, "DD-r²SCAN": 41.0, "HISS": 42.0, "r²SCAN": 34.0}}, {"charge": 2, "net_spin_μB": 2, "structure_in_HSE06": "One C lies between the sites, with 2 O at 1.41 to 1.45 Å and 4 Mg at 1.95 to 2.31 Å. A 6-fold site of O is empty, 1.87 Å from the C.", "relaxation_energy_eV": {"HSE06": 1.56, "DD-r²SCAN": 1.71, "HISS": 1.72, "r²SCAN": 1.51}, "phonon_energy_meV": {"HSE06": 38, "DD-r²SCAN": 37, "HISS": 38, "r²SCAN": 40}, "Huang_Rhys_factor": {"HSE06": 35.0, "DD-r²SCAN": 39.0, "HISS": 39.0, "r²SCAN": 32.0}}], "electron_capture": {"reaction": "C_O(+3) + e⁻ → C_O(+2)", "centre": "attractive", "energy_released_eV": {"HSE06": 2.53, "DD-r²SCAN": 3.51, "HISS": 3.09, "r²SCAN": 2.51}, "barrier_rests_on_an_extended_curve_in": "HSE06, DD-r²SCAN, HISS and r²SCAN", "Marcus's_barrier_eV": {"HSE06": 0.16, "DD-r²SCAN": 0.49, "HISS": 0.28, "r²SCAN": 0.18}, "emitted_light_eV": {"HSE06": 0.97, "DD-r²SCAN": 1.8, "HISS": 1.36, "r²SCAN": 1.0}, "its_width_at_0_K_eV": {"HSE06": 0.62, "DD-r²SCAN": 0.64, "HISS": 0.64, "r²SCAN": 0.63}, "absorbed_light_that_frees_the_carrier_eV": {"HSE06": 4.06, "DD-r²SCAN": 5.18, "HISS": 4.78, "r²SCAN": 3.98}, "direct_multiphonon_cross_section_at_300_K_cm²": {"HSE06": 2.9e-14, "DD-r²SCAN": 3.2e-18, "HISS": 7e-16, "r²SCAN": 2.2e-14}, "its_range_among_the_hybrids_in_decades": 4.0, "in_HSE06": {"coupling_eV_per_u½Å": 0.093, "coupling_taken_at": "C_O(+2)", "Sommerfeld_factor_at_300_K": 30.0, "coefficient_at_300_K_cm³_per_s": 5.7e-07, "cross_section_cm²": {"150 K": 2.5e-14, "450 K": 4.3e-14}, "its_activation_energy_near_300_K_eV": 0.02}}, "hole_capture": {"reaction": "C_O(+2) + h⁺ → C_O(+3)", "centre": "repulsive", "energy_released_eV": {"HSE06": 4.01, "DD-r²SCAN": 5.11, "HISS": 4.73, "r²SCAN": 3.18}, "barrier_on_the_curves_eV": {"DD-r²SCAN": "over 2.5"}, "Marcus's_barrier_eV": {"HSE06": 0.99, "DD-r²SCAN": 1.74, "HISS": 1.34, "r²SCAN": 0.48}, "emitted_light_eV": {"HSE06": 2.48, "DD-r²SCAN": 3.44, "HISS": 3.03, "r²SCAN": 1.72}, "its_width_at_0_K_eV": {"HSE06": 0.64, "DD-r²SCAN": 0.65, "HISS": 0.66, "r²SCAN": 0.64}, "absorbed_light_that_frees_the_carrier_eV": {"HSE06": 5.57, "DD-r²SCAN": 6.82, "HISS": 6.45, "r²SCAN": 4.69}, "doubts_on_the_cross_section": "A point charge overstates the repulsion of so heavy or weakly screened a carrier.", "direct_multiphonon_cross_section_at_300_K_cm²": {"HSE06": "under 1e-24", "DD-r²SCAN": "under 1e-24", "HISS": "under 1e-24", "r²SCAN": "under 1e-24"}, "in_HSE06": {"coupling_eV_per_u½Å": 0.015, "coupling_taken_at": "C_O(+3)", "Sommerfeld_factor_at_300_K": 5.8e-06}}, "agreement_between_methods": {"the_level_lies": {"in the gap's upper half": "HSE06, DD-r²SCAN, HISS and r²SCAN"}, "the_lower_barrier_on_the_curves_is": {"the electron's": "HSE06, DD-r²SCAN, HISS and r²SCAN"}, "the_electron's_capture_is": {"inverted": "HSE06, DD-r²SCAN, HISS and r²SCAN"}, "the_hole's_capture_is": {"inverted": "HSE06, DD-r²SCAN, HISS and r²SCAN"}, "range_of_λ_among_the_hybrids_as_percent_of_its_mean": 10}, "atoms_in_HSE06": {"orbital_that_takes_the_carrier": "By Löwdin's projections at x = 0.5 and one k-point, which can make like atoms differ, it has 22% on Mg6 (mostly s), 18% on Mg5 (mostly s), 15% on Mg4 (mostly s), 7% on C1 (mostly s) and 5% on Mg2 (mostly s), and 2% on the half of the atoms that is furthest from the defect.", "bonds_and_near_distances_that_change_most_Å_from_+3_to_+2": ["O1–Mg10 2.552 → 2.226", "Mg9–O1 2.415 → 2.133", "O1–Mg1 2.319 → 2.581", "O1–Mg3 2.110 → 2.313", "Mg8–O2 2.408 → 2.233", "Mg7–C1 2.403 → 2.248"], "columns": "atom | place at x = 0, in Å from the defect's middle | move to x = 1, in Å | moments at x = 0 and 1, in μB | Bader charges likewise", "nearest_atoms": ["C1 | 0.33 0.33 0.60 | 0.01 0.25 0.27 | 0.52 0.59 | 0.14 0.12", "O1 | -0.17 1.46 1.31 | 0.07 0.28 0.25 | 0.12 0.15 | -1.42 -1.44", "O2 | 1.46 -0.17 1.31 | 0.06 0.14 0.15 | 0.12 0.12 | -1.42 -1.43", "Mg1 | -0.71 -0.71 1.90 | 0.00 -0.04 -0.08 | 0.07 0.10 | 1.70 1.69", "Mg2 | 1.94 -0.30 -0.74 | -0.12 0.02 0.05 | 0.02 0.10 | 1.73 1.72", "Mg3 | -0.29 1.94 -0.74 | 0.00 -0.08 0.00 | 0.02 0.08 | 1.73 1.72", "Mg4 | -2.58 -0.33 -0.58 | 0.08 -0.02 -0.04 | 0.00 0.12 | 1.73 1.70", "Mg5 | -0.33 -2.59 -0.58 | -0.02 0.06 -0.06 | 0.00 0.14 | 1.73 1.69", "Mg6 | -0.32 -0.33 -2.88 | -0.02 -0.03 0.08 | 0.00 0.16 | 1.73 1.68", "Mg7 | 1.91 1.91 1.50 | 0.07 0.07 0.05 | 0.01 0.02 | 1.74 1.73", "O3 | 1.85 1.85 -0.65 | 0.00 0.00 -0.01 | 0.05 0.06 | -1.70 -1.71", "Mg8 | 1.75 -0.32 3.70 | 0.00 0.02 -0.03 | 0.00 0.01 | 1.74 1.74", "Mg9 | -0.32 1.75 3.70 | 0.01 0.02 -0.02 | 0.00 0.01 | 1.74 1.74", "Mg10 | -0.32 4.00 1.49 | 0.01 -0.05 0.01 | 0.00 0.01 | 1.74 1.74"], "Bader_electrons_on_no_atom_in_the_whole_cell": [0.0, 0.5]}, "curves_in_HSE06": {"columns": "x | Q in u½Å | the cell's energy in eV above its own minimum, of C_O(+3) | of C_O(+2). Brackets mark a point that the curve leaves out, as one charge's electrons are changing their state there or before it, and a dash one that wasn't obtained.", "points": ["-1.49 | -4.16 | 2.601 | –", "-1.10 | -3.07 | 1.404 | –", "-0.72 | -2.03 | 0.605 | (2.451)", "-0.35 | -0.99 | 0.143 | (1.846)", "0.00 | 0.00 | 0.000 | 1.136", "0.25 | 0.70 | 0.069 | 0.671", "0.50 | 1.40 | 0.276 | 0.310", "0.75 | 2.10 | 0.622 | 0.081", "1.00 | 2.80 | 1.111 | 0.000", "1.33 | 3.73 | 2.000 | 0.156", "1.64 | 4.61 | 3.111 | 0.620", "1.95 | 5.46 | 4.495 | 1.420", "2.26 | 6.33 | (6.079) | 2.620"]}, "host_crystal": {"primitive_cell_Å": ["2.1019 -2.1019 0.0000", "-2.1019 0.0000 -2.1019", "2.1019 2.1019 0.0000"], "supercell_matrix": [[1, 4, 5], [-1, -2, 3], [3, -2, -1]], "nearest_image_Å": 12.6, "means_over_directions_in_r²SCAN": {"optical_permittivity": 3.01, "static_permittivity": 9.8, "mean_longitudinal_optical_phonon_meV": 89}, "masses_of_one_band_and_valley_in_HSE06": {"electron": {"density_of_states": 0.36, "harmonic_mean": 0.36}, "hole": {"density_of_states": 2.3, "harmonic_mean": 0.86}}}, "notes_on_the_results": {"notes_with_values_in_HSE06_unless_they_name_another_method": ["In C_O(+3), C has left its site.", "C_O(+3) is never the lowest charge (a negative U), by at least 0.41 eV: +4 and +1 are equal at 1.80 eV from the valence band's edge.", "This C_O(+2) lies 2.06 eV above the lowest that was found at that charge, and so is metastable. The level between the two charges' lowest states is at 1.95 eV from the valence band's edge.", "In C_O(+2), C has left its site.", "C_O(+2) is never the lowest charge (a negative U), by at least 0.55 eV: +4 and +1 are equal at 1.80 eV from the valence band's edge.", "At the other charge's structure C_O(+2) has a lower electronic state than the one whose values are given: by 1.12 eV in HSE06 (net spin 0 μB) and 1.06 eV in r²SCAN (net spin 0 μB)."]}, "run_times": ["HSE06 relaxation and search for lower electronic states in our DFT code, 4 runs (160 atoms): 23 to 38 s each on one H100.", "HSE06 in our DFT code: both charges' relaxations, the points of both curves, and the searches for lower electronic states (160 atoms): 202 s on one H100.", "HSE06 relaxation of the perfect supercell, and band edges in the primitive cell, in our DFT code (160 atoms): 14 s on one H200.", "HSE06 electron–phonon couplings with the band edges in our DFT code (160 atoms): 125 s on one H100.", "DD-r²SCAN in our DFT code: both charges' relaxations, the points of both curves, and the searches for lower electronic states (160 atoms): 252 s on one H100.", "DD-r²SCAN relaxation of the perfect supercell, and band edges in the primitive cell, in our DFT code (160 atoms): 20 s on one H200.", "HISS in our DFT code: both charges' relaxations, the points of both curves, and the searches for lower electronic states (160 atoms): 229 s on one H100.", "HISS relaxation of the perfect supercell, and band edges in the primitive cell, in our DFT code (160 atoms): 35 s on one H200.", "r²SCAN in our DFT code: both charges' relaxations, the points of both curves, and the searches for lower electronic states (160 atoms): 964 s on 32 vCPUs (AMD EPYC 9755).", "r²SCAN relaxation of the perfect supercell, and band edges in the primitive cell, in our DFT code (160 atoms): 13 s on 32 vCPUs (AMD EPYC)."]}